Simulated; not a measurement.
{"kind": "a ferroelectric domain wall's energy and its barrier to moving", "material": "Zr₀.₇₅Hf₀.₂₅O₂ (ordered, with one Hf in each 12-atom cell)", "phase": "the polar orthorhombic phase (Pca2₁), with its long axis a, its polar and spacer layers of oxygen stacked along b, and its polar axis c. Its non-polar parent is taken as the cubic fluorite", "condition": "on its own relaxed lattice", "wall": "180° wall on (010), with the tetragonal pattern reversed and the polar layers in register, which is locally Pbca", "domains": "B is A under the operation (a,b,−c) about a cation's site of the cubic fluorite. The tetragonal pattern is the oxygen columns' alternating shift along a.", "route": "As the wall moves, the threefold oxygens pass through the cations' plane, into the next tetrahedron along c. A layer that is half switched shears towards the monoclinic phase, and isn't counted as a form of this wall.", "method": "Plane-wave PAW DFT at 0 K, with no applied field and no zero-point energy, in our DFT code, whose builds are named with the runs below. The main method is r²SCAN+rVV10, on whose forces the structures were relaxed. The periodic cell has 132 sites and two walls, and is 56 Å long. Its first two vectors are the single domain's, and its third was free. The two domains were joined at a plane and relaxed, from 1 start. The learned potential PET-MAD then relaxed 15 shaken or shifted copies of one wall, and found no other low form that passed our tests, which bar a sheared one. The step is a climbing elastic band of 9 images, on which one wall moves by 5.05 Å to its next like place, everywhere at once. PET-MAD relaxed 4 starting paths, and DFT 2 of them, with steps that the potential proposed. The barrier counts from the wall's own form, and a band can pass a monoclinic layer that lies lower than its images show. For those starts and steps, a rough term for long-range electric fields was added to the potential. All that was done again in r²SCAN and PBEsol, each from its own relaxed crystal. The values in LDA and HSE06 are single points on the main method's structures, stretched to each one's own lattice, which tend to agree better than separate relaxations would. Our DFT code's energies are on a 4×4×1 k-mesh through Γ, where the relaxations had it shifted, at a cutoff of 540 eV (510 in HSE06). Its search for lower electronic states was on for each of those points, which were closed shells, without spin. A real wall moves far more easily, by small nuclei and with the help of heat.", "numerical_checks": "In a few early wurtzites and PbTiO₃, VASP's wall energies and barriers on the same structures lay within 3% of these. In 19 walls a search three times as wide changed no energy by over 0.1%, and lowered no barrier by over 3.4 mJ/m² (7%). In short cells of 17 wurtzites and PbTiO₃ the RPA's wall energies lay 3 to 14% over r²SCAN's, and its barriers within 9%. In AgI, CuI and CuBr its energies were 25 to 290% higher, and its barriers up to 41%. In nine fluorites its energies lay within 3%, but for the Pbca wall's, which were about 10 mJ/m² (35 to 71%) lower, and its barriers were up to 54% higher. In longer cells GaN's values moved by under 1%, and the energy and barrier of PbTiO₃'s 90° wall by 1.5 and 11%.", "series": ["Domain walls in Zr₀.₇₅Hf₀.₂₅O₂ (ordered, with one Hf in each 12-atom cell), on its own relaxed lattice, changing the wall", "The 180° wall on (010), with the tetragonal pattern reversed and the polar layers in register, which is locally Pbca, moving so that the threefold oxygens pass through the cations' plane, into the next tetrahedron along c, in crystals of the fluorite family on their own lattices, changing the crystal"], "lab_check": "No measured wall energy, barrier or binding energy was found for HfO₂ or ZrO₂, so these values are unchecked. Of the first twelve 180° walls calculated in Hf₀.₅Zr₀.₅O₂, the main method's lowest is the one that is locally Pbca, which is the one that has been imaged (PMC8814215). That is a weak test, since earlier calculations agree. A preprint's line scans find more La at two of HfO₂'s walls than in the domains (arXiv:2603.15041), and our mark, set beforehand, was that La paired with a vacancy binds by over 0.05 eV at more than half of the walls. It does so at four of the six that were calculated, one of them by only 0.07 eV, and the other two give no binding, since the vacancy hops. That too is weak, as it tests only a sign, and our rule for telling a hop was settled after those runs.", "wall_energy_mJ_per_m2": {"r²SCAN+rVV10": -26.4, "r²SCAN": -14.9, "PBEsol": -20.4, "LDA": -28.5, "HSE06": -8.0}, "barrier_to_one_step_mJ_per_m2": {"r²SCAN+rVV10": 209.6, "r²SCAN": 217.5, "PBEsol": 209.9, "LDA": 222.4, "HSE06": 239.7}, "agreement": "The methods agree on the sign of the wall's energy, and span 72% of the largest value. The methods agree on the sign of the barrier, and span 13% of the largest value.", "frame": "The wall lies in the xy plane, with the domain A above it and B below, and a step moves it upwards, so that B grows. From the non-polar parent, A's cations are shifted against its anions towards +x, and B's towards −x, and at a 90° wall both towards +z as well. A row is a line of atoms along x.", "in_r²SCAN+rVV10": {"single_domain": {"lattice_Å": {"a": 5.261, "b": 5.05, "c": 5.073}, "change_of_polarisation_as_the_wall_passes_by_Berry_phases_µC_per_cm2": 133.5}, "expansion_across_the_wall_pm": -3, "offset_of_A's_cation_lattice_from_B's_along_x_and_y_pm": [-8, 1], "rows_across_the_wall": {"columns": "element, height above the wall (Å), shift along x (Å) from the middle of its four cations in the cubic parent", "rows": ["O -7.6 0.566", "O -7.6 0.587", "O -5.0 0.001", "O -5.0 0.006", "O -2.5 0.597", "O -2.5 0.627", "O 0.0 0.010", "O 0.0 -0.019", "O 2.5 -0.608", "O 2.5 -0.615", "O 5.1 0.000", "O 5.1 -0.006", "O 7.6 -0.568", "O 7.6 -0.585"]}, "bonds_and_charges": {"about": "An ion's neighbours are the counter-ions within 1.27 times the mean of its three shortest bonds.", "in_a_domain": {"O": {"least_and_most_Bader_charge": [-1.36, -1.34]}, "Hf": {"ions_by_number_of_neighbours": {"7": 1}, "shortest_mean_longest_bond_Å": [2.03, 2.144, 2.233], "least_and_most_Bader_charge": [2.73, 2.73]}, "Zr": {"ions_by_number_of_neighbours": {"7": 3}, "shortest_mean_longest_bond_Å": [2.034, 2.16, 2.26], "least_and_most_Bader_charge": [2.69, 2.69]}}, "within_2.9_Å_of_the_wall": {"O": {"least_and_most_Bader_charge": [-1.36, -1.34]}, "Hf": {"ions_by_number_of_neighbours": {"7": 1}, "shortest_mean_longest_bond_Å": [2.032, 2.143, 2.208], "least_and_most_Bader_charge": [2.73, 2.73]}, "Zr": {"ions_by_number_of_neighbours": {"7": 3}, "shortest_mean_longest_bond_Å": [2.034, 2.158, 2.235], "least_and_most_Bader_charge": [2.69, 2.69]}}, "the_same_at_the_top_of_the_step": {"Hf": {"ions_by_number_of_neighbours": {"6": 1, "7": 1}, "shortest_mean_longest_bond_Å": [2.007, 2.129, 2.216], "least_and_most_Bader_charge": [2.72, 2.73]}, "Zr": {"ions_by_number_of_neighbours": {"6": 1, "7": 3}, "shortest_mean_longest_bond_Å": [2.009, 2.15, 2.231], "least_and_most_Bader_charge": [2.68, 2.69]}, "O": {"least_and_most_Bader_charge": [-1.36, -1.33]}}}, "step": {"wall's_area_in_the_cell_Å2": 26.7, "images'_energies_meV": [0, 10, 27, 163, 349, 28, 303, 181, 44, 12, 0], "share_of_the_step's_dipole_by_formal_charges": [0.0, 0.02, 0.02, 0.11, 0.28, 0.5, 0.73, 0.86, 0.96, 0.98, 1.0], "furthest_move": "O, by 1.26 Å", "order": "The cell's 2 moving rows go partly out of step.", "field_that_would_tilt_every_image_below_the_start_to_first_order_MV_per_cm": 13.0}}, "in_r²SCAN": {"lattice_Å": {"a": 5.276, "b": 5.061, "c": 5.087}, "change_of_polarisation_as_the_wall_passes_by_Berry_phases_µC_per_cm2": 136.4}, "in_PBEsol": {"lattice_Å": {"a": 5.249, "b": 5.042, "c": 5.063}, "change_of_polarisation_as_the_wall_passes_by_Berry_phases_µC_per_cm2": 133.2}, "band_edges": {"about": "On the k-mesh, with the potentials lined up in the middles of the domains.", "r²SCAN+rVV10": {"gap_of_a_single_domain_eV": 4.477, "gap_of_the_cell_with_walls_eV": 4.411, "shifts_of_its_valence_and_conduction_edges_eV": [-0.01, -0.07]}, "HSE06": {"gap_of_a_single_domain_eV": 5.596, "gap_of_the_cell_with_walls_eV": 5.535, "shifts_of_its_valence_and_conduction_edges_eV": [-0.01, -0.07]}}, "structure_in_r²SCAN+rVV10": {"about": "The atoms within 5.5 Å of the plane where the domains were joined, in Å.", "cell": [[5.073, 0.0, 0.0], [0.0, 5.261, 0.0], [0.011, 0.008, 55.482]], "atoms": ["O 1.291 1.390 -4.846", "O 3.834 1.222 -4.844", "O 1.295 4.031 -5.251", "O 3.839 3.862 -5.247", "Zr 0.022 2.796 -3.864", "Zr 2.562 -0.171 -3.864", "O -0.652 1.939 -2.134", "O 1.868 0.660 -2.132", "O -0.633 4.578 -2.889", "O 1.909 3.288 -2.915", "Hf -0.002 0.176 -1.159", "Zr 2.533 2.452 -1.165", "O 1.254 1.367 0.211", "O 3.798 1.252 0.210", "O 1.225 3.892 -0.235", "O 3.770 4.009 -0.231", "Zr -0.037 2.806 1.161", "Zr 2.498 -0.175 1.159", "O 0.602 1.940 2.892", "O 3.156 0.664 2.892", "O 0.607 4.581 2.138", "O 3.137 3.288 2.111", "Hf -0.062 0.172 3.865", "Zr 2.478 2.461 3.858", "O 1.210 1.224 5.227", "O 3.753 1.397 5.225", "O 1.203 3.868 4.824", "O 3.748 4.033 4.820"]}, "run_times": ["r²SCAN+rVV10 relaxation of the unit cell in our DFT code, with starts or steps proposed by the learned potential PET-MAD, and its Berry phases (12 atoms): 59 s on 8 vCPUs (AMD EPYC).", "r²SCAN+rVV10 relaxations and elastic bands of a clean wall in our DFT code, with starts or steps proposed by the learned potential PET-MAD and a rough term for long-range fields (132 atoms): 6,041 s on 16 vCPUs (AMD EPYC).", "r²SCAN+rVV10 single points in our DFT code, with a search for lower electronic states (132 atoms): 1,048 s on 16 vCPUs (Intel Xeon).", "LDA relaxation of the unit cell in our DFT code, with starts or steps proposed by the learned potential PET-MAD, and its Berry phases (12 atoms): 176 s on 8 vCPUs (Intel Xeon).", "LDA single points in our DFT code, with a search for lower electronic states (132 atoms): 189 s on 16 vCPUs (AMD EPYC).", "HSE06 relaxation of the unit cell in our DFT code, with starts or steps proposed by the learned potential PET-MAD (12 atoms): 83 s on 8 vCPUs (Intel Xeon).", "HSE06 single points in our DFT code, with a search for lower electronic states (132 atoms): 120 s on one H100.", "r²SCAN relaxation of the unit cell in our DFT code, with starts or steps proposed by the learned potential PET-MAD, and its Berry phases (12 atoms): 52 s on 8 vCPUs (AMD EPYC).", "r²SCAN relaxations and elastic bands of a clean wall in our DFT code, with starts or steps proposed by the learned potential PET-MAD and a rough term for long-range fields (132 atoms): 9,035 s on 16 vCPUs (Intel Xeon).", "r²SCAN single points in our DFT code, with a search for lower electronic states (132 atoms): 1,407 s on 16 vCPUs (Intel Xeon).", "PBEsol relaxation of the unit cell in our DFT code, with starts or steps proposed by the learned potential PET-MAD, and its Berry phases (12 atoms): 159 s on 8 vCPUs (Intel Xeon).", "PBEsol relaxations and elastic bands of a clean wall in our DFT code, with starts or steps proposed by the learned potential PET-MAD and a rough term for long-range fields (132 atoms): 3,122 s on 16 vCPUs (Intel Xeon).", "PBEsol single points in our DFT code, with a search for lower electronic states (132 atoms): 579 s on 16 vCPUs (Intel Xeon)."]}